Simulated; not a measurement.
{"title": "Electromigration barriers: the Pd vacancy on Pd2Si(10-10)", "crystal": {"formula": "Pd2Si", "structure": "Fe2P type", "space group": "P-62m (189)", "r²SCAN conventional cell's edges in Å, and its angles": [6.471, 6.471, 3.501, 90.0, 90.0, 120.0]}, "face": "An ideal cut, bare and relaxed, with no search for a reconstruction or segregation. It has Pd and Si outermost. Of this plane's 7 ideal cuts it's the lowest in r²SCAN, at the exact composition. Those cuts are all between whole layers. A face with only part of its top layer wasn't among them, and can be lower.", "method": "Plane-wave PAW DFT, in a periodic slab of 90 atoms, 7.8 Å thick, with its lowest layers held, about 15 Å of vacuum and a dipole correction, at the perfect crystal's lattice at 0 K, with no spin–orbit coupling or zero-point energy. The learned potential PET-MAD proposed the starting structures, and gives none of the values. Structures and vibrations are r²SCAN's, without spin, with 0.25 eV of Gaussian smearing and k-points about 0.25 Å⁻¹ apart. Energies are single points on an interpolated mesh that is twice as fine, extrapolated from 0.15 eV of smearing to none, each with a search for lower electronic and magnetic states at 0.25 Å⁻¹. PBEsol and RPBE take those structures, scaled to their own volumes of the crystal. The smooth cutoff's middle is 390 eV in r²SCAN and 360 eV in the others.", "lab_check": "This method missed its lab check. The main method differed from 11 measured barriers of a metal's own adatom, on faces of Al, Cu, Ir, Rh and W, by 22% on average (9 too high), and gave no value for 1 more. Our limit for passing is 20%. Vacancies, formation energies and compounds' faces are unchecked.", "our_tests": "In r²SCAN, on pure metals, larger slabs moved 47 defects' easiest barriers on average by 5% of their mean size (0.29 eV at most, and 8 by over 10%), their formation energies by 10% (0.22 eV, and 22), and 39 activation energies by 4% (0.28 eV, and 7). Denser k-points moved barriers and activation energies by under 1% on average, and δD's prefactor by up to twofold. Compounds' faces weren't tested so. A search can miss a lower form or route. ", "about": "As this defect travels it carries 1 Pd atom the other way. A migration barrier is the highest saddle of the lowest route found on which the defect advances without end, over the lowest form that has the same atoms, which needn't lie on that route. How much it carries depends on its number too, so the activation energy adds its formation energy, with atoms taken from or given to the bulk. That is an effective energy at 300 °C, with the chemical potentials that the bulk's single defects set at the exact composition. δD is its number per area in equilibrium, with its vibrations' entropy, times its diffusion coefficient and an atom's volume, on a terrace with no steps or thermal expansion. Neither δD nor the activation energy is given where it forms for under 0.15 eV in this slab, since a face with so cheap a defect wouldn't stay as it was cut. Rates are from classical harmonic transition-state theory, with the forms in equilibrium with each other, and are poor for barriers under about 0.15 eV. All methods use r²SCAN's vibrations of all the free atoms, in which any mode under 0.3 THz counts as that, but for a saddle's unstable one. Diffusion is that of a walk on the listed hops. A hop with no prefactor of its own takes that of r²SCAN's limiting one, and a form with no vibrations of its own takes the entropy of r²SCAN's lowest. The walk's count of parallel paths can be threefold off. The temperatures stand for a working chip, an accelerated test and the hottest step in making its wiring, at zero pressure. The current's force isn't calculated here. Lengths are in Å, volumes in Å³, charges in e and moments in μB. Directions have three indices. Bader charges are rough, and are left out where the program found their basins unstable.", "search": {"about": "The potential tried hops of near atoms of either element into an empty site, and of two in a chain where one alone fell back. The defect had to stay within about 5 Å across, with at most three further misplaced atoms or empty sites, and no deeper than 1.6 Å. It sought no saddle over 7 eV. r²SCAN screened the likely hops by single points, and refined the lowest routes by climbing-image elastic bands.", "on the potential": {"forms": 38, "elastic bands": 221}, "in r²SCAN": {"single points": 41, "relaxations": 5, "elastic bands": 4}}, "effective formation energy of its lowest form, eV": {"r²SCAN": 0.3}, "supercell": [[10.5036, -6.4714, 0.0], [10.5036, 6.4714, 0.0], [0.0, 0.0, 23.0]], "top layers of the clean face, in r²SCAN": {"Si": {"mean Bader charge": 0.78}, "Pd": {"mean Bader charge": -0.48}}, "forms, with energies over each method's lowest": [{"form": 1, "energy, eV": {"r²SCAN": 0.0, "PBEsol": 0.0, "RPBE": 0.0}, "in r²SCAN": {"parts": [{"part": "Pd vacancy", "site's depth under the top": 0.4, "neighbours": {"Si": "2 at 2.27, 1 at 3.06", "Pd": "2 at 2.47, 2 at 2.87"}, "neighbours in the perfect cell": {"Si": "2 at 2.39, 1 at 2.55", "Pd": "2 at 2.75, 2 at 2.91"}, "neighbours' mean Bader charges": {"Si": 0.81, "Pd": -0.46}}], "structure": {"elements, in order": "Si12Pd24Si18Pd35", "positions": [[0.0, 0.0, 6.8375], [12.2542, -3.2357, 8.7057], [3.5012, 0.0, 6.8375], [5.2518, 3.2357, 8.7057], [7.0024, 0.0, 6.8375], [8.753, 3.2357, 8.7057], [10.5036, 0.0, 6.8375], [12.2542, 3.2357, 8.7057], [14.0048, 0.0, 6.8375], [5.2518, -3.2357, 8.7057], [17.506, 0.0, 6.8375], [8.753, -3.2357, 8.7057], [12.2542, -1.9623, 6.5], [10.5036, -4.0921, 7.2223], [10.5036, -1.5228, 8.7057], [1.7506, 0.6888, 8.7057], [15.7554, -1.9623, 6.5], [14.0048, -4.0921, 7.2223], [14.0048, -1.5228, 8.7057], [5.2518, 0.6888, 8.7057], [8.753, 4.5091, 6.5], [7.0024, 2.3793, 7.2223], [17.506, -1.5228, 8.7057], [8.753, 0.6888, 8.7057], [12.2542, 4.5091, 6.5], [10.5036, 2.3793, 7.2223], [10.5036, 4.9486, 8.7057], [12.2542, 0.6888, 8.7057], [5.2518, -1.9623, 6.5], [14.0048, 2.3793, 7.2223], [3.5012, -1.5228, 8.7057], [15.7554, 0.6888, 8.7057], [8.753, -1.9623, 6.5], [7.0024, -4.0921, 7.2223], [7.0024, -1.5228, 8.7057], [19.2566, 0.6888, 8.7057], [10.4584, 6.4469, 10.5528], [10.6699, -3.3769, 12.5033], [1.7501, -0.2738, 14.2228], [3.5469, -0.0244, 10.5531], [13.8366, -3.3774, 12.5044], [5.2761, -0.0247, 14.2639], [6.9468, -0.0186, 10.5405], [7.1636, 3.0842, 12.5122], [8.7818, -0.3554, 14.1385], [10.6144, -0.0675, 10.6017], [10.3441, 3.1329, 12.4924], [12.2537, 0.3538, 14.3286], [13.8939, -0.0675, 10.6018], [14.1631, 3.133, 12.4922], [15.726, -0.3557, 14.1374], [17.5617, -0.0187, 10.5406], [6.8428, -3.3874, 12.5122], [19.2325, -0.0244, 14.2645], [10.4758, -4.107, 10.1981], [12.2543, -2.0933, 10.9194], [12.2543, -5.3468, 12.0398], [10.7551, -0.9877, 12.9815], [10.5917, -4.9975, 14.3182], [14.0329, -4.1067, 10.1985], [15.6813, -1.8741, 10.9083], [5.2538, 1.2153, 12.0979], [13.7522, -0.9882, 12.982], [3.4128, 1.4735, 14.3189], [15.748, -2.7805, 13.7979], [6.9793, 2.3937, 10.224], [8.7687, 4.43, 10.891], [8.788, 0.9661, 11.9331], [17.5802, -0.9469, 12.7936], [7.1734, 1.4584, 14.2945], [8.7475, 3.8747, 14.1456], [10.5261, 2.3697, 10.2169], [12.2545, 4.5875, 10.8832], [12.2541, 1.2352, 12.0889], [10.4487, 5.5558, 12.8218], [10.2542, 1.5236, 14.3114], [12.2537, 3.6937, 13.8361], [13.9825, 2.3697, 10.217], [5.2357, -2.0409, 10.891], [15.7201, 0.966, 11.9331], [3.5556, -0.9159, 12.8228], [14.2536, 1.5234, 14.3109], [5.2575, -2.5976, 14.144], [7.025, -4.0778, 10.2239], [8.8273, -1.8761, 10.909], [8.7507, -5.2548, 12.0985], [6.9287, -0.947, 12.7934], [17.3346, 1.4579, 14.2947], [8.7602, -2.7799, 13.8001]]}}}, {"form": 2, "energy, eV": {"r²SCAN": 0.32, "PBEsol": 0.42, "RPBE": 0.27}, "in r²SCAN": {"parts": [{"part": "Pd vacancy", "site's depth under the top": 1.5}]}}, {"form": 3, "energy, eV": {"r²SCAN": 0.32, "PBEsol": 0.36, "RPBE": 0.31}, "in r²SCAN": {"parts": [{"part": "Pd vacancy", "site's depth under the top": 0.0}]}}, {"form": 4, "energy, eV": {"r²SCAN": 1.09, "PBEsol": 1.27, "RPBE": 0.86}, "in r²SCAN": {"parts": [{"part": "Pd vacancy", "site's depth under the top": 0.0}, {"part": "Pd vacancy", "site's depth under the top": 0.4}, {"part": "Pd adatom", "height over the top": 1.17, "straight beneath": "Pd, 2.7 down", "neighbours": {"Si": "2 at 2.30", "Pd": "1 at 2.74, 1 at 2.99"}}], "the parts' distances from each other": [4.54, 2.65, 2.92]}}], "hops, with energies likewise": [{"hop": 1, "from form": 2, "to form": 1, "moves": ["Pd goes 2.31 Å, from Pd's site to Pd's site"], "saddle, eV": {"r²SCAN": 0.58, "PBEsol": 0.66, "RPBE": 0.51}, "r²SCAN Vineyard prefactor from form 1, THz": 14.0}, {"hop": 2, "from form": 1, "to form": 3, "moves": ["Pd goes 2.86 Å, from Pd's site to Pd's site"], "saddle, eV": {"r²SCAN": 0.78, "PBEsol": 0.85, "RPBE": 0.7}}, {"hop": 3, "from form": 4, "to form": 1, "moves": ["Pd goes 2.71 Å, from off the sites to Pd's site"], "saddle, eV": {"r²SCAN": 1.19, "PBEsol": 1.39, "RPBE": 0.91}}, {"hop": 4, "from form": 3, "to form": 4, "moves": ["Pd goes 2.96 Å, from Pd's site to off the sites"], "saddle, eV": {"r²SCAN": 1.46, "PBEsol": 1.56, "RPBE": 1.29}, "r²SCAN Vineyard prefactor from form 1, THz": 53.0}], "directions": {"along [001]": {"the hops in one period of r²SCAN's route, each in some orientation and sense": [1, 1], "limiting hop": {"r²SCAN": 1, "PBEsol": 1, "RPBE": 1}, "migration barrier, eV": {"r²SCAN": 0.58, "PBEsol": 0.66, "RPBE": 0.51, "spread": "0.15 eV, or 26% of their mean size"}, "activation energy, with its formation, eV": {"r²SCAN": 0.88, "PBEsol": 1.04, "RPBE": 0.81, "spread": "0.24 eV, or 26% of their mean size"}, "rates": {"r²SCAN unstable mode, i THz": 1.9, "r²SCAN Vineyard prefactor from form 1, in the fixed cell, THz": 14.0, "log10 of the passages over one such saddle each way, per second, over the number of defects in the lowest form": {"100 °C": {"r²SCAN": 5.3, "PBEsol": 4.2, "RPBE": 6.2, "spread": 2.0}, "300 °C": {"r²SCAN": 8.1, "PBEsol": 7.3, "RPBE": 8.6, "spread": 1.3}, "400 °C": {"r²SCAN": 8.8, "PBEsol": 8.2, "RPBE": 9.3, "spread": 1.1}}}, "log10 of the defect's own diffusion coefficient at 300 °C, in cm²/s": {"r²SCAN": -7.2, "PBEsol": -7.9, "RPBE": -6.6}, "log10 of δD, in cm³/s": {"100 °C": {"r²SCAN": -23.9, "PBEsol": -25.8, "RPBE": -22.9, "spread": 2.9}, "300 °C": {"r²SCAN": -19.6, "PBEsol": -20.8, "RPBE": -19.0, "spread": 1.8}, "400 °C": {"r²SCAN": -18.5, "PBEsol": -19.4, "RPBE": -17.9, "spread": 1.5}}, "limiting saddle, in r²SCAN": {"moving atoms": [{"element": "Pd", "off the straight line": 0.48, "neighbours": {"Si": "1 at 2.35, 1 at 2.36, 1 at 2.76, 1 at 2.85", "Pd": "1 at 2.79, 1 at 2.83, 1 at 3.06"}, "Bader charge": -0.48}], "structure": {"elements, in order": "Si12Pd24Si18Pd35", "positions": [[0.0, 0.0, 6.8375], [12.2542, -3.2357, 8.7057], [3.5012, 0.0, 6.8375], [5.2518, 3.2357, 8.7057], [7.0024, 0.0, 6.8375], [8.753, 3.2357, 8.7057], [10.5036, 0.0, 6.8375], [12.2542, 3.2357, 8.7057], [14.0048, 0.0, 6.8375], [5.2518, -3.2357, 8.7057], [17.506, 0.0, 6.8375], [8.753, -3.2357, 8.7057], [12.2542, -1.9623, 6.5], [10.5036, -4.0921, 7.2223], [10.5036, -1.5228, 8.7057], [1.7506, 0.6888, 8.7057], [15.7554, -1.9623, 6.5], [14.0048, -4.0921, 7.2223], [14.0048, -1.5228, 8.7057], [5.2518, 0.6888, 8.7057], [8.753, 4.5091, 6.5], [7.0024, 2.3793, 7.2223], [17.506, -1.5228, 8.7057], [8.753, 0.6888, 8.7057], [12.2542, 4.5091, 6.5], [10.5036, 2.3793, 7.2223], [10.5036, 4.9486, 8.7057], [12.2542, 0.6888, 8.7057], [5.2518, -1.9623, 6.5], [14.0048, 2.3793, 7.2223], [3.5012, -1.5228, 8.7057], [15.7554, 0.6888, 8.7057], [8.753, -1.9623, 6.5], [7.0024, -4.0921, 7.2223], [7.0024, -1.5228, 8.7057], [19.2566, 0.6888, 8.7057], [10.4612, 6.4214, 10.5515], [10.5993, -3.4172, 12.3947], [1.7538, -0.3201, 14.2259], [3.5516, 0.0001, 10.5462], [13.5835, -3.3378, 12.6317], [5.3316, 0.0023, 14.2158], [6.9797, -0.041, 10.5726], [7.1289, 3.0816, 12.5156], [9.1787, -0.5572, 13.9231], [10.571, -0.0458, 10.5303], [10.3464, 3.1249, 12.4791], [12.197, 0.218, 14.2408], [13.9212, -0.0536, 10.5796], [14.1893, 3.1375, 12.4873], [15.7151, -0.3466, 14.1512], [17.5507, -0.028, 10.5486], [6.8402, -3.3921, 12.5241], [19.2664, 0.0073, 14.2636], [10.4958, -4.1321, 10.1595], [12.1138, -1.9821, 10.9533], [12.2607, -5.4291, 11.9851], [10.6671, -4.9713, 14.2936], [11.4992, -2.035, 14.0706], [13.9998, -4.0348, 10.2786], [15.7327, -1.8363, 10.8859], [5.2869, 1.1372, 12.0476], [13.8028, -0.9684, 12.9117], [3.3796, 1.4489, 14.3176], [15.6835, -2.8173, 13.7433], [7.0019, 2.3807, 10.2336], [8.749, 4.4534, 10.8968], [8.8825, 0.8838, 11.9253], [17.5659, -0.9528, 12.8368], [7.2747, 1.4339, 14.2202], [8.7553, 3.8601, 14.1232], [10.5149, 2.3983, 10.2033], [12.267, 4.584, 10.8834], [12.1605, 1.1145, 12.0269], [10.4551, 5.5429, 12.8348], [10.2876, 1.4981, 14.2776], [12.2598, 3.6616, 13.8158], [13.9848, 2.3773, 10.2273], [5.2627, -2.0094, 10.8993], [15.7274, 0.9819, 11.9517], [3.5685, -0.9255, 12.8379], [14.1791, 1.5171, 14.2834], [5.2678, -2.6072, 14.1394], [7.0234, -4.0765, 10.2315], [8.9063, -1.922, 10.9506], [8.7524, -5.3095, 12.0679], [7.0391, -0.9753, 12.8573], [17.329, 1.4429, 14.311], [8.8078, -2.8841, 13.8132]]}}}, "across [001]": {"the hops in one period of r²SCAN's route, each in some orientation and sense": [4, 3, 2], "limiting hop": {"r²SCAN": 4, "PBEsol": 4, "RPBE": 4}, "migration barrier, eV": {"r²SCAN": 1.46, "PBEsol": 1.56, "RPBE": 1.29, "spread": "0.27 eV, or 19% of their mean size"}, "activation energy, with its formation, eV": {"r²SCAN": 1.76, "PBEsol": 1.94, "RPBE": 1.59, "spread": "0.35 eV, or 20% of their mean size"}, "rates": {"r²SCAN unstable mode, i THz": 1.9, "r²SCAN Vineyard prefactor from form 1, in the fixed cell, THz": 53.0, "log10 of the passages over one such saddle each way, per second, over the number of defects in the lowest form": {"100 °C": {"r²SCAN": -6.0, "PBEsol": -7.4, "RPBE": -3.8, "spread": 3.6}, "300 °C": {"r²SCAN": 0.9, "PBEsol": 0.0, "RPBE": 2.3, "spread": 2.3}, "400 °C": {"r²SCAN": 2.8, "PBEsol": 2.0, "RPBE": 4.0, "spread": 2.0}}}, "log10 of the defect's own diffusion coefficient at 300 °C, in cm²/s": {"r²SCAN": -13.2, "PBEsol": -14.1, "RPBE": -11.7}, "log10 of δD, in cm³/s": {"100 °C": {"r²SCAN": -34.1, "PBEsol": -36.2, "RPBE": -31.7, "spread": 4.5}, "300 °C": {"r²SCAN": -25.7, "PBEsol": -27.0, "RPBE": -24.1, "spread": 2.9}, "400 °C": {"r²SCAN": -23.4, "PBEsol": -24.5, "RPBE": -22.1, "spread": 2.4}}, "limiting saddle, in r²SCAN": {"moving atoms": [{"element": "Pd", "off the straight line": 0.25, "neighbours": {"Si": "1 at 2.31, 1 at 2.84, 1 at 2.85", "Pd": "1 at 2.60, 1 at 2.80, 1 at 3.15"}}], "structure": {"elements, in order": "Si12Pd24Si18Pd35", "positions": [[0.0, 0.0, 6.8375], [12.2542, -3.2357, 8.7057], [3.5012, 0.0, 6.8375], [5.2518, 3.2357, 8.7057], [7.0024, 0.0, 6.8375], [8.753, 3.2357, 8.7057], [10.5036, 0.0, 6.8375], [12.2542, 3.2357, 8.7057], [14.0048, 0.0, 6.8375], [5.2518, -3.2357, 8.7057], [17.506, 0.0, 6.8375], [8.753, -3.2357, 8.7057], [12.2542, -1.9623, 6.5], [10.5036, -4.0921, 7.2223], [10.5036, -1.5228, 8.7057], [1.7506, 0.6888, 8.7057], [15.7554, -1.9623, 6.5], [14.0048, -4.0921, 7.2223], [14.0048, -1.5228, 8.7057], [5.2518, 0.6888, 8.7057], [8.753, 4.5091, 6.5], [7.0024, 2.3793, 7.2223], [17.506, -1.5228, 8.7057], [8.753, 0.6888, 8.7057], [12.2542, 4.5091, 6.5], [10.5036, 2.3793, 7.2223], [10.5036, 4.9486, 8.7057], [12.2542, 0.6888, 8.7057], [5.2518, -1.9623, 6.5], [14.0048, 2.3793, 7.2223], [3.5012, -1.5228, 8.7057], [15.7554, 0.6888, 8.7057], [8.753, -1.9623, 6.5], [7.0024, -4.0921, 7.2223], [7.0024, -1.5228, 8.7057], [19.2566, 0.6888, 8.7057], [10.538, 6.5081, 10.4711], [10.5397, -3.3036, 12.5061], [1.604, -0.3373, 14.1929], [3.524, -0.0118, 10.5629], [13.8979, -3.4132, 12.5529], [5.2437, -0.0497, 14.2652], [6.9505, -0.0292, 10.5474], [7.1324, 3.0908, 12.4908], [8.748, -0.2087, 14.2542], [10.5417, -0.0138, 10.5526], [10.2548, 3.1603, 12.5332], [12.2373, 0.0151, 14.2552], [13.9641, -0.0456, 10.5678], [14.1037, 3.1251, 12.4689], [15.7987, -0.3046, 14.1328], [17.6382, -0.0624, 10.6104], [6.9109, -3.3438, 12.5092], [19.3727, 0.1508, 14.3151], [10.4852, -4.0765, 10.1982], [12.2336, -1.9888, 10.8872], [12.1413, -5.2125, 12.1982], [10.5345, -0.8736, 12.8375], [12.2026, -2.679, 14.0482], [13.9999, -4.092, 10.2383], [15.8069, -1.8992, 10.9168], [5.2327, 1.2468, 12.1346], [13.9319, -0.9541, 12.8443], [3.3631, 1.4043, 14.3916], [15.7781, -2.7546, 13.8492], [6.9526, 2.3464, 10.1883], [8.691, 4.3519, 10.9102], [8.7349, 1.1362, 12.0289], [17.7674, -0.9865, 12.9613], [7.0863, 1.5117, 14.3362], [9.8333, 4.6168, 14.9482], [10.5221, 2.3828, 10.2232], [12.2838, 4.5246, 10.8802], [12.2647, 1.1832, 12.0643], [10.3896, 5.6225, 12.6115], [10.3723, 1.5796, 14.3348], [12.2158, 3.7078, 13.7856], [14.0102, 2.3588, 10.2078], [5.2514, -2.0382, 10.9052], [15.8138, 0.9685, 11.9542], [3.506, -0.8888, 12.8128], [14.1598, 1.4857, 14.2688], [5.2451, -2.6224, 14.0607], [7.0406, -4.1102, 10.2308], [8.7632, -1.8991, 10.8902], [8.8156, -5.0671, 12.2653], [6.9479, -0.8872, 12.8087], [17.3788, 1.4834, 14.3212], [8.7269, -2.6692, 13.9239]]}}}}, "for reference, copper's vacancy on (111), calculated alike": {"migration barrier, eV": {"r²SCAN": 0.74, "PBEsol": 0.75, "RPBE": 0.63}, "activation energy, with its formation, eV": {"r²SCAN": 1.61, "PBEsol": 1.68, "RPBE": 1.35}}, "doubts": ["Some of these results are doubtful; see the notes after them."], "notes_on_the_results": {"doubts": ["The crystal distorts easily: one vacancy or antisite can shift half of the bulk cell's atoms by about 0.08 Å or more, so its defects' energies and entropies may depend on the cell more than most crystals' do.", "The perfect crystal is close to unstable: its cell's softest vibration, of 0.4 THz, goes to 0.8i THz when its lengths grow by 1%. So its harmonic entropies and prefactors, and the numbers of defects and rates that rest on them, may be off tenfold or more."]}, "run_times": ["r²SCAN relaxation of the crystal, and its stresses in each functional, in the DFT code (9 atoms): 95 s on 16 vCPUs (AMD EPYC).", "r²SCAN relaxation of the clean face in the DFT code (15 atoms): 15 s on 16 vCPUs (AMD EPYC).", "r²SCAN relaxation (90 atoms): 59 s on 16 vCPUs (AMD EPYC 9755).", "r²SCAN single point, with a search for lower electronic states, in the DFT code, 9 runs (89 to 90 atoms): 22 to 36 s each on one H100.", "PBEsol single point, with a search for lower electronic states, in the DFT code, 9 runs (89 to 90 atoms): 15 to 26 s each on one H100.", "RPBE single point, with a search for lower electronic states, in the DFT code, 9 runs (89 to 90 atoms): 15 to 24 s each on one H100.", "r²SCAN vibrations in the DFT code (90 atoms): 53 s on one H100.", "search for forms and paths on a learned potential (89 atoms): 2,200 s on 16 vCPUs (AMD EPYC).", "r²SCAN single points on proposed structures in the DFT code, 7 runs (89 atoms): 14 to 24 s each on one H100.", "r²SCAN relaxation, 5 runs (89 atoms): 11 to 13 s each on one H100.", "r²SCAN climbing-image elastic band in the DFT code, 4 runs (89 atoms): 25 to 38 s each on one H100.", "r²SCAN vibrations, for some of the atoms, in the DFT code, 10 runs (89 atoms): 93 to 110 s each on one H100."]}